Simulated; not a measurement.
{"formula": "YMgZr2N", "space_group": "P4/mmm", "property": "relaxed structure and formation energy", "method": {"name": "r²SCAN", "program": "dft", "known_error": "On compounds other than oxides and halides in our tests, it missed measured formation enthalpies by 0.06 eV per atom and volumes by 1.6% on average. Its competing phases and elements may have used any of our builds. Put on one zero, their energies agreed within 0.13 meV per atom in nine of ten, but about one magnetic run in fifty ended in another state."}, "notes": ["A learned potential took the relaxation's first steps, and DFT finished it. No distortion of lower symmetry was looked for, except any that an order of spins or orbitals brings, so the crystal may be unstable against one.", "The hull is built from a list of measured and predicted phases of these elements, in the same method. Most of those were relaxed by a learned potential and then loosely by DFT, which in a few left the potential's cell as it was.", "In our tests the cohesive energies of 22 transition metals missed by 0.4 eV per atom on average, and a compound carries its elements' errors in proportion.", "The states at the Fermi level are averaged over about 0.1 eV.", "The formation energy is relative to hcp Y (ferromagnetic in r²SCAN, unlike the real metal; the moments lower that metal by about 40 meV per Y atom), hcp Mg, ω-Zr (lower in r²SCAN than its usual form) and N₂ molecules.", "Our list of phases has no other structure of this formula, so none was compared."], "structure": {"cell": {"a": 4.54, "c": 4.817}, "sites": [["Y", "1a", 0, 0, 0], ["Mg", "1c", 0.5, 0.5, 0], ["Zr", "2e", 0, 0.5, 0.5], ["N", "1b", 0, 0, 0.5]], "relaxed_in": "r²SCAN", "before_relaxation": {"source": "a calculated one from the Alexandria database", "space_group": "P4/mmm", "cell": {"a": 4.556, "c": 4.831}, "sites": [["Y", "1a", 0, 0, 0], ["Mg", "1c", 0.5, 0.5, 0], ["Zr", "2e", 0, 0.5, 0.5], ["N", "1b", 0, 0, 0.5]]}}, "values": {"formation_energy_eV_per_atom": -0.777, "energy_above_hull_meV_per_atom": 96, "cohesive_energy_eV_per_atom": 5.18, "band_gap_eV": 0.0, "states_at_fermi_level_per_eV_per_atom": 0.49, "unenhanced_sommerfeld_coefficient_mJ_per_K2_per_mol_of_atoms": 1.15, "density_g_per_cm3": 5.18, "volume_Å3_per_atom": 19.86, "magnetic_order": "none", "dimensions_of_bonding": 3, "is_polar": false, "nearest_neighbours_Å": {"Zr–N": 2.27, "Y–N": 2.41, "Y–Mg": 3.21}, "neighbours": {"Y": "2 N at 2.41 Å (180° apart), 4 Mg at 3.21 Å and 8 Zr at 3.31 Å", "Mg": "4 Y at 3.21 Å and 8 Zr at 3.31 Å [cuboctahedron]", "Zr": "2 N at 2.27 Å (180° apart), 4 Zr at 3.21 Å, 4 Y at 3.31 Å and 4 Mg at 3.31 Å", "N": "4 Zr at 2.27 Å and 2 Y at 2.41 Å [NZr₄Y₂ octahedron]"}, "lowest_mixture_of_other_formulas": [{"formula": "Zr2N", "space_group": "P4_2/mnm", "share_of_atoms": 0.6, "formation_energy_eV_per_atom": -1.38, "structure_is_from": "the Materials Project"}, {"formula": "YMg", "space_group": "Pm-3m", "share_of_atoms": 0.4, "formation_energy_eV_per_atom": -0.112, "structure_is_from": "the Materials Project"}], "energy_above_that_mixture_meV_per_atom": 96}, "notes_on_the_results": {"notes": ["No lower state came from starting with parallel or opposed spins."]}, "run_times": {"relaxation_and_ground_state": ["The learned potential PET-MAD, first guess at the structure, which DFT may not use (5 atoms): 9 s on 4 vCPUs (AMD EPYC).", "r²SCAN single point, 13 runs: from 7 s (5 atoms, 320 k-points, light settings) to 36 s (10 atoms, 200 k-points, spin-polarised, light settings) on 4 vCPUs (Intel Xeon), summing to 3.7 min.", "r²SCAN relaxation (5 atoms, 360 k-points, 4 steps): 14 s on 4 vCPUs (Intel Xeon).", "r²SCAN single point with band energies (5 atoms, 432 k-points, bands at 209 k-points): 18 s on 4 vCPUs (Intel Xeon).", "Together these used 17 vCPU-minutes."]}}